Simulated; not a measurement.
{"material": "amorphous SiO₂/largely crystalline HfO₂ with an oxide layer of 75% Ba and 25% Ta", "family": "dipole layers between amorphous silica and largely crystalline hafnia", "design": {"dopant": "Ta", "codopant": "Ba", "share": 75}, "added_cations_1e14_per_cm2": {"Ba": 5.44, "Ta": 1.81}, "method": "Learned potentials made this structure. NEP89 quenched the two films, and PET-MAD relaxed them, and then, with every mass set to 25 u, melted the middle of the stack at 5000 K, held it at 3200 K for 4.5 ps, cooled it to 1400 K in 9 ps and then to 100 K, and relaxed it. r²SCAN at 500 eV (PAW, Γ point, dipole correction) then relaxed it for up to 12 steps, towards 0.12 eV/Å. Atoms tagged 0 stayed where the potentials put them, and those tagged 2 moved as one body. The undoped stacks' and crystalline oxides' values were calculated beforehand in the DFT code, with the same PAW files. A threshold shift is the vacuum step of a blank, which is the same stack with a layer of HfO₂, less this stack's.", "check_against_measurements": "This method missed its check: for six elements, differences between mean shifts were 0.32 V off, where 0.25 was allowed and predicting no change gives 0.44. That supports a large change's direction, and not its size. The other quantities are unchecked. No measured shift was compared for Ba.", "limits": "There is no silicon channel, gate metal or fixed charge, and the layer was put at the interface by hand. The potentials have no explicit long-range electrostatics. PET-MAD's energies favour large dipoles more than r²SCAN's do, so it probably exaggerates differences between layers. The slab's free faces can set its gap. The melt's height is fixed by an assumed volume for each oxide, which the added thickness mostly repeats.", "note": "This is one small glass. Its step scatters from glass to glass by 0.6 to 1.2 V, depending on the layer, so only the mean of many is a prediction. A state's shares are as the DFT code divides it among the atoms, and another division would give other shares.", "zero_of_the_shifts": "The blank only adds HfO₂ to HfO₂, which should shift nothing, yet its vacuum step lies 0.26 ± 0.05 V from that of the stack with no layer, for an unknown cause. So the zero of these shifts is unsure by about that much, and those from the blank were mostly more negative than the measured ones.", "threshold_shift_of_all_cells_V": {"mean": -1.09, "standard_error": 0.079, "cells": 127, "mean_from_the_stack_with_no_layer": -0.825}, "r2SCAN": {"vacuum_step_hafnia_less_silica_eV": -1.165, "slab_gap_eV": 4.041, "highest_filled_state_shares": {"O": 0.95, "Si": 0.01, "Hf": 0.04, "Ba": 0.0, "Ta": 0.0}, "lowest_empty_state_shares": {"O": 0.39, "Si": 0.0, "Hf": 0.59, "Ba": 0.0, "Ta": 0.02}, "threshold_shift_V": -0.78, "largest_force_left_eV_per_angstrom": 0.063, "dopants": {"Ba": {"effective_coordination_number": 4.78, "oxygen_bond_angstrom": 2.646, "share_of_its_oxygens_on_Si": 0.65, "share_of_its_oxygens_on_Hf": 0.35}, "Ta": {"effective_coordination_number": 5.06, "oxygen_bond_angstrom": 1.937, "share_of_its_oxygens_on_Si": 0.2, "share_of_its_oxygens_on_Hf": 0.6}}, "Si_O_Si_bridges": 41, "oxygens_on_one_Si": 14, "O_O_bonds": 0}, "structure_from_the_learned_potentials": {"cell_angstrom": [10.5, 10.5, 30.0], "elements": "O O O O O Si Si O Si Si Si Si O O O O O O Si O O O Si O Si Si O Si Si O O O O O O Si O O O O Si O O O O Si Si Si O O O Si Si Si O O O O O O O Si O O O Si O O Si Si O O Hf Hf O Hf Hf O Hf O O O O O Hf O O O O Hf O O Hf Hf Hf Hf Hf O Hf O O Hf Hf O O O O O O O O Hf O O Hf O Hf O O O O O Hf O O Hf O O O O O Hf O O O O Hf O Hf O O O Hf O O Ba O O O Ba Ba Ta Ba O Ba Ta O Ba O O O O O", "tags": "1110001010101101001111000100110001011100111010110101001111011100011100002121211222111211111221211111222121112222222222212111111221222111211212221111111111111111111", "positions_angstrom": [[7.678, 0.539, 10.302], [1.371, 7.882, 9.89], [10.216, 8.458, 12.872], [3.056, 2.138, 5.421], [9.836, 2.84, 7.714], [6.588, 8.017, 8.67], [9.465, 7.893, 11.612], [6.633, 6.939, 7.466], [2.88, 8.277, 9.486], [5.746, 5.693, 6.978], [5.797, 3.628, 11.39], [9.728, 3.36, 6.159], [9.41, 9.082, 10.481], [3.608, 9.824, 13.211], [7.892, 8.933, 8.516], [2.535, 0.53, 11.133], [4.562, 0.267, 6.588], [6.863, 2.815, 7.654], [6.612, 6.598, 11.604], [1.978, 3.104, 11.315], [6.606, 2.41, 12.128], [6.317, 7.312, 10.146], [1.737, 2.535, 6.255], [1.404, 1.349, 7.331], [3.181, 6.99, 6.834], [0.969, 6.316, 10.04], [0.522, 5.616, 8.663], [4.098, 9.515, 7.455], [9.715, 3.564, 15.944], [2.217, 4.985, 13.202], [2.936, 9.624, 8.606], [5.341, 8.984, 8.344], [10.031, 4.957, 6.284], [0.298, 1.506, 12.458], [1.696, 6.51, 6.433], [1.326, 1.61, 11.245], [3.648, 8.626, 10.878], [5.128, 4.73, 14.743], [3.284, 7.019, 8.468], [5.412, 4.876, 8.34], [3.777, 10.109, 11.656], [0.507, 1.628, 9.83], [6.769, 4.953, 11.389], [1.871, 3.975, 7.023], [4.336, 4.125, 11.854], [6.883, 3.196, 6.059], [2.734, 4.436, 11.81], [10.068, 1.381, 17.894], [3.531, 8.483, 6.332], [8.629, 2.795, 14.993], [0.426, 2.668, 5.299], [5.336, 6.291, 14.49], [5.512, 3.273, 8.454], [0.095, 1.511, 8.286], [10.211, 6.45, 11.073], [8.031, 7.224, 12.044], [2.258, 5.58, 10.71], [0.208, 4.396, 15.001], [6.562, 4.777, 5.93], [5.221, 0.286, 11.309], [7.309, 0.075, 12.978], [8.649, 10.052, 9.404], [9.449, 0.382, 8.188], [4.343, 6.039, 6.254], [8.344, 2.953, 5.451], [6.752, 0.773, 11.662], [5.558, 2.884, 9.975], [5.577, 6.76, 12.873], [0.892, 5.282, 7.124], [4.426, 1.811, 6.212], [4.299, 2.592, 7.635], [5.72, 2.302, 5.364], [7.482, 1.729, 24.271], [0.296, 2.8, 20.558], [2.229, 0.586, 24.69], [0.27, 8.021, 20.63], [3.981, 1.736, 24.271], [5.728, 9.446, 21.019], [9.151, 5.284, 18.934], [2.226, 5.839, 24.698], [0.479, 2.989, 22.692], [9.229, 8.279, 24.64], [5.414, 8.948, 16.633], [0.624, 8.94, 18.868], [4.207, 2.786, 20.494], [5.734, 0.585, 24.694], [4.133, 4.001, 18.88], [0.472, 4.197, 19.001], [3.645, 1.057, 19.531], [7.743, 2.644, 20.504], [6.037, 1.621, 20.127], [0.476, 5.514, 22.884], [3.977, 6.989, 24.268], [2.24, 10.208, 18.946], [9.23, 9.647, 23.162], [5.711, 5.502, 19.415], [7.564, 8.232, 20.47], [1.368, 6.431, 20.472], [5.528, 0.128, 18.81], [2.476, 6.282, 17.544], [9.227, 5.837, 24.701], [0.478, 1.732, 24.271], [5.73, 9.65, 23.166], [5.674, 4.111, 21.074], [5.729, 5.841, 24.698], [2.276, 9.237, 20.912], [8.777, 2.007, 18.637], [2.29, 3.627, 20.868], [7.482, 0.264, 22.873], [5.728, 3.028, 24.646], [9.23, 3.024, 24.654], [2.228, 9.653, 23.162], [2.226, 8.28, 24.634], [0.478, 8.24, 22.681], [7.48, 6.986, 24.27], [0.478, 0.267, 22.876], [9.229, 4.396, 23.179], [7.488, 2.987, 22.692], [5.725, 8.282, 24.64], [2.585, 9.646, 17.086], [3.98, 8.241, 22.682], [9.261, 4.182, 20.903], [2.263, 5.227, 19.252], [8.481, 8.402, 16.387], [7.316, 4.2, 19.136], [3.596, 7.859, 16.976], [9.31, 1.633, 21.115], [7.484, 8.236, 22.684], [3.978, 5.514, 22.885], [10.119, 6.765, 17.903], [3.982, 0.267, 22.878], [5.729, 4.402, 23.176], [2.231, 3.027, 24.646], [5.628, 1.159, 17.21], [9.117, 6.858, 20.424], [6.617, 6.822, 15.374], [0.477, 6.988, 24.268], [3.842, 6.238, 20.052], [4.194, 8.064, 20.696], [9.228, 0.581, 24.692], [9.179, 9.337, 21.07], [7.481, 5.513, 22.884], [2.226, 4.4, 23.175], [3.981, 2.989, 22.689], [6.02, 6.932, 20.784], [9.72, 3.954, 12.762], [4.059, 8.979, 18.911], [7.455, 6.64, 18.563], [8.929, 4.476, 17.032], [6.608, 3.457, 16.578], [9.612, 0.086, 14.24], [6.814, 7.745, 17.078], [2.068, 7.671, 13.294], [3.987, 7.105, 15.076], [2.622, 4.39, 15.639], [10.28, 8.431, 17.097], [7.03, 9.179, 18.699], [5.373, 0.144, 14.777], [0.841, 8.18, 15.664], [9.945, 10.458, 17.126], [5.175, 6.614, 17.691], [0.813, 1.304, 19.041], [0.122, 2.404, 16.723]]}, "structure_after_r2SCAN": {"cell_angstrom": [10.5, 10.5, 30.0], "elements": "O O O O O Si Si O Si Si Si Si O O O O O O Si O O O Si O Si Si O Si Si O O O O O O Si O O O O Si O O O O Si Si Si O O O Si Si Si O O O O O O O Si O O O Si O O Si Si O O Hf Hf O Hf Hf O Hf O O O O O Hf O O O O Hf O O Hf Hf Hf Hf Hf O Hf O O Hf Hf O O O O O O O O Hf O O Hf O Hf O O O O O Hf O O Hf O O O O O Hf O O O O Hf O Hf O O O Hf O O Ba O O O Ba Ba Ta Ba O Ba Ta O Ba O O O O O", "tags": "1110001010101101001111000100110001011100111010110101001111011100011100002121211222111211111221211111222121112222222222212111111221222111211212221111111111111111111", "positions_angstrom": [[7.761, 0.524, 10.322], [1.415, 7.87, 9.911], [10.362, 8.417, 12.836], [3.056, 2.138, 5.421], [9.836, 2.84, 7.714], [6.588, 8.017, 8.67], [9.583, 7.864, 11.588], [6.633, 6.939, 7.466], [2.911, 8.28, 9.488], [5.746, 5.693, 6.978], [5.903, 3.606, 11.344], [9.728, 3.36, 6.159], [9.49, 9.043, 10.442], [3.648, 9.848, 13.165], [7.892, 8.933, 8.516], [2.634, 0.554, 11.049], [4.562, 0.267, 6.588], [6.863, 2.815, 7.654], [6.741, 6.549, 11.529], [2.055, 3.105, 11.293], [6.711, 2.398, 12.094], [6.35, 7.287, 10.12], [1.737, 2.535, 6.255], [1.404, 1.349, 7.331], [3.181, 6.99, 6.834], [1.038, 6.294, 10.029], [0.522, 5.616, 8.663], [4.098, 9.515, 7.455], [10.018, 3.332, 15.783], [2.42, 5.024, 13.141], [2.936, 9.624, 8.606], [5.341, 8.984, 8.344], [10.031, 4.957, 6.284], [0.403, 1.464, 12.427], [1.696, 6.51, 6.433], [1.41, 1.608, 11.206], [3.718, 8.633, 10.851], [5.391, 4.56, 14.606], [3.284, 7.019, 8.468], [5.412, 4.876, 8.34], [3.845, 10.127, 11.617], [0.542, 1.645, 9.817], [6.908, 4.908, 11.284], [1.871, 3.975, 7.023], [4.445, 4.129, 11.767], [6.883, 3.196, 6.059], [2.844, 4.432, 11.745], [10.534, 1.165, 17.731], [3.531, 8.483, 6.332], [8.855, 2.585, 14.912], [0.426, 2.668, 5.299], [5.634, 6.124, 14.396], [5.512, 3.273, 8.454], [0.095, 1.511, 8.286], [10.295, 6.403, 11.069], [8.132, 7.22, 11.969], [2.347, 5.55, 10.628], [0.431, 4.162, 14.77], [6.562, 4.777, 5.93], [5.298, 0.278, 11.278], [7.359, 0.05, 12.985], [8.689, 10.023, 9.405], [9.449, 0.382, 8.188], [4.343, 6.039, 6.254], [8.344, 2.953, 5.451], [6.822, 0.753, 11.667], [5.619, 2.838, 9.954], [5.739, 6.665, 12.807], [0.892, 5.282, 7.124], [4.426, 1.811, 6.212], [4.299, 2.592, 7.635], [5.72, 2.302, 5.364], [8.049, 1.472, 24.118], [0.849, 2.58, 20.399], [2.796, 0.329, 24.537], [0.828, 7.805, 20.472], [4.548, 1.479, 24.118], [6.274, 9.224, 20.854], [9.674, 5.046, 18.792], [2.793, 5.582, 24.545], [1.046, 2.732, 22.539], [9.796, 8.022, 24.487], [5.907, 8.728, 16.494], [1.192, 8.702, 18.682], [4.77, 2.557, 20.353], [6.301, 0.329, 24.541], [4.702, 3.779, 18.743], [1.021, 3.973, 18.813], [4.169, 0.853, 19.399], [8.29, 2.409, 20.356], [6.58, 1.393, 19.992], [1.043, 5.258, 22.731], [4.544, 6.732, 24.115], [2.765, 10.035, 18.786], [9.796, 9.39, 23.008], [6.248, 5.295, 19.297], [8.111, 7.996, 20.303], [1.885, 6.196, 20.319], [6.054, -0.106, 18.692], [2.974, 6.073, 17.454], [9.794, 5.58, 24.548], [1.045, 1.475, 24.118], [6.297, 9.394, 23.012], [6.226, 3.883, 20.936], [6.296, 5.585, 24.544], [2.809, 9.021, 20.761], [9.265, 1.79, 18.504], [2.845, 3.401, 20.726], [8.048, 0.007, 22.72], [6.295, 2.771, 24.492], [9.797, 2.767, 24.5], [2.795, 9.396, 23.009], [2.793, 8.024, 24.481], [1.045, 7.984, 22.528], [8.046, 6.73, 24.117], [1.045, 0.011, 22.722], [9.796, 4.14, 23.026], [8.055, 2.73, 22.539], [6.292, 8.025, 24.487], [3.189, 9.573, 16.924], [4.547, 7.984, 22.529], [9.825, 3.943, 20.744], [2.817, 4.991, 19.136], [8.97, 8.136, 16.187], [7.846, 3.992, 19.032], [4.059, 7.67, 16.883], [9.884, 1.405, 20.95], [8.051, 7.979, 22.531], [4.545, 5.257, 22.732], [10.606, 6.537, 17.752], [4.549, 0.01, 22.725], [6.296, 4.145, 23.023], [2.798, 2.77, 24.492], [6.133, 0.967, 17.12], [9.66, 6.64, 20.253], [6.993, 6.563, 15.219], [1.044, 6.732, 24.114], [4.375, 6.013, 19.947], [4.729, 7.848, 20.548], [9.795, 0.324, 24.538], [9.728, 9.099, 20.904], [8.048, 5.256, 22.731], [2.793, 4.143, 23.021], [4.548, 2.732, 22.536], [6.557, 6.724, 20.651], [9.708, 3.835, 12.638], [4.564, 8.768, 18.772], [7.96, 6.417, 18.41], [9.332, 4.265, 16.905], [6.906, 3.345, 16.48], [9.699, 0.024, 14.207], [7.295, 7.514, 16.913], [2.276, 7.619, 13.228], [4.337, 6.98, 14.99], [2.811, 4.305, 15.494], [10.754, 8.2, 16.961], [7.55, 8.946, 18.53], [5.43, 0.004, 14.801], [1.444, 7.919, 15.644], [10.383, 10.224, 17.003], [5.66, 6.422, 17.575], [1.326, 1.111, 18.82], [0.481, 2.174, 16.499]]}, "run_times": ["melt and quench of 2 cells with the learned potential PET-MAD, 64 runs (163 atoms): 2,052 to 5,131 s each on 4 vCPUs (AMD EPYC, Intel Xeon).", "r²SCAN relaxation, 128 runs (163 atoms): 124 to 1,197 s each on 16 vCPUs (AMD EPYC, Intel Xeon).", "HSE06 single point, 4 runs (163 atoms): 412 to 1,347 s each on 16 vCPUs (AMD EPYC, Intel Xeon)."]}